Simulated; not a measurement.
{"formula": "BaB2Se4", "space_group": "Cccm", "property": "electronic permittivity and Born charges", "method": {"name": "HSE06 perturbation theory, with the ions held, on the structure from r²SCAN+rVV10", "program": "dft", "known_error": "In our tests of HSE06 on 19 crystals without moments, the electronic permittivity was typically 2% from the measured one, and at worst 35% too low."}, "notes": ["The indices and the reflectance, at normal incidence, hold well below the gap and above the vibrations, and the polarisability is by Clausius and Mossotti's relation. A single permittivity is a mean over directions, and the single index and the reflectance follow from the mean electronic permittivity. The principal indices are listed lowest first, and the birefringence is their spread.", "Tensors have x along a and y in the plane of a and b, and a Born tensor is that of the atom at its site's listed position, with a row for each direction of the field. An element's sites are numbered in the structure's order.", "The structure's stability wasn't tested in HSE06.", "The remaining notes are on the crystal's structure and ground state.", "The crystal lies 16 meV per atom above another structure of this formula, one built by analogy with a form of BaB₂S₄, in space group Cc.", "The gap in r²SCAN+rVV10 is typically 20 to 30% too narrow, by our tests."], "caution": "Some of these results are doubtful; see the notes after them.", "structure": {"cell": {"a": 5.542, "b": 11.079, "c": 11.089}, "sites": [["Ba", "4a", 0, 0, 0.25], ["B", "8l", 0.0002, 0.2517, 0], ["Se", "8k", 0.25, 0.25, 0.1393], ["Se", "8l", 0.2495, 0.8894, 0]], "relaxed_in": "r²SCAN+rVV10", "starting_structure": "a calculated one, made by putting other elements into a structure from the Materials Project or the Crystallography Open Database and relaxing it with the learned potential PET-OMat"}, "values": {"electronic_permittivity": 5.08, "refractive_index": 2.25, "principal_refractive_indices": [2.185, 2.187, 2.382], "birefringence": 0.197, "reflectance_below_the_gap": 0.148, "electronic_polarisability_Å3_per_formula_unit": 23.4, "electronic_permittivity_tensor": [[5.67, 0, 0], [0, 4.78, 0], [0, 0, 4.77]], "born_charges_e": [{"site": "Ba", "mean": 2.66, "tensor": [[1.93, 0, 0], [0, 3.03, 0], [0, 0, 3.03]]}, {"site": "B", "mean": 1.6, "tensor": [[2.9, -0.21, 0], [-0.02, 0.96, 0], [0, 0, 0.95]]}, {"site": "Se1", "mean": -1.47, "tensor": [[-1.94, -0.34, 0], [-0.26, -1.02, 0], [0, 0, -1.44]]}, {"site": "Se2", "mean": -1.46, "tensor": [[-1.92, 0.29, 0], [0.2, -1.45, 0], [0, 0, -1.02]]}]}, "ground_state": {"method": "r²SCAN+rVV10", "program": "dft", "energy_above_hull_meV_per_atom": 16, "magnetic_order": "none"}, "notes_on_the_results": {"notes": ["Those differ slightly, which adds to the error of any difference between the runs, and can by itself fail a check.", "The field's k-mesh was a little too coarse. So HSE06's response is corrected by two thirds of the change that r²SCAN shows from that mesh to a converged one, since HSE06's electronic permittivity changed by about that share in our tests. Uncorrected, the mean electronic permittivity is 4.96."]}, "run_times": {"this_property": ["HSE06 single point (14 atoms, 16 k-points): 19 s on 16 vCPUs (Intel Xeon).", "HSE06 DFPT permittivity and Born charges with their ground state (14 atoms, 16 k-points): 19 min on 16 vCPUs (Intel Xeon).", "r²SCAN DFPT permittivity and Born charges with their ground state (14 atoms, 16 k-points): 96 s on 16 vCPUs (Intel Xeon).", "r²SCAN DFPT permittivity and Born charges with their ground state (14 atoms, 48 k-points, further k-points of its own for the field's response): 38 s on 16 vCPUs (Intel Xeon).", "Together these used 5.8 vCPU-hours."]}}